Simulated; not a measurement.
{"reaction": "Zr(NMe2)3(StBu) → Zr(NMe2)3(SH) + Me2C=CH2", "what": "Loss of an alkene from StBu in (tert-butanethiolato)tris(dimethylamido)zirconium, in the gas", "ligands": {"NMe2": "dimethylamido", "StBu": "tert-butanethiolato", "SH": "sulfanyl"}, "about": "Each species is calculated as one uncharged molecule in vacuum, in its lowest form found, whatever its form in a real solid, liquid or vapour. Molecules are chosen to fill series, and some have never been made.", "series": ["Loss of an alkene from StBu in M(NMe2)3(StBu), in the gas", "Loss of an alkene from X in Zr(NMe2)3X, in the gas"], "method": {"program": "The DFT code, in Gaussian basis sets, with all electrons and scalar relativity (X2C).", "structures": "Shapes, conformers and spins were searched with the learned potential OrbMol-v2. The lowest few of each spin were then relaxed in PBE0-D3(BJ), which also gave the harmonic vibrations. That used x2c-TZVPPall on C and H, and the energies' basis on other atoms.", "energies": "Single points on those structures, each with a search for lower electronic states, in x2c-TZVPPall (quadruple zeta from K on) with added diffuse functions, and with no counterpoise correction. Open shells are unrestricted, and so is a singlet where that lowers it. Each species has the spin that is lowest in ωB97M-V, which is the main method. ωB97M(2) is a double hybrid.", "CCSD(T)": "On restricted Hartree–Fock orbitals, in x2c-TZVPPall, plus MP2's change on going to x2c-QZVPPall with added diffuse functions. Hf to Hg instead have cc-pwCVTZ-PP and cc-pwCVQZ-PP, with core potentials. The valence is correlated, with any shells just under it, and the rest is frozen. It isn't extrapolated to a complete basis.", "thermal_terms": "An ideal gas at 1 bar, of rigid rotors with PBE0-D3(BJ)'s unscaled harmonic vibrations. The entropy of modes under about 100 cm⁻¹ is damped by Grimme's formula. Only one conformer counts, so entropies and free energies of floppy molecules are rough. All the methods share these terms, and the spin–orbit shift.", "charges_and_bond_orders": "Intrinsic charges and spin populations come from the DFT code's own form of intrinsic atomic orbitals, and bond orders are Wiberg–Mayer indices in similar orbitals.", "spin_orbit_coupling": "Its shift is that of self-consistent two-component PBE0, in a triple-zeta basis with spin–orbit core potentials on heavy atoms. A light degenerate radical has its first-order lowering instead, and a free F, Cl or Br atom has its hydride's shift plus that lowering (an atom's from the DFT code's built-in PBE atom)."}, "check_against_measurements": "This kind of step is unchecked, as the check had no such case. On 16 measured enthalpies of reductive elimination (of H2, CH4, SiH4 or a halogen, mostly from groups 13 and 14), ωB97M-V is off by a mean of 11 kJ/mol (3.7%), and passes the marks that were set beforehand.", "check_of_the_search": "Of 139 random reactions that were searched again, with 2.5 times the effort and other random starts, 0 of 263 species and 2 of 32 saddles came out over 4 kJ/mol lower. The largest fall in a barrier was 41 kJ/mol (13%). The reaction enthalpies moved by a mean of 0.1 kJ/mol (0.04%). That leaves out 1 whose repeat hadn't ended.", "products_less_reactants": {"enthalpy_at_298_K_kJ_per_mol": {"ωB97M-V": 63.7, "PBE0-D3(BJ)": 72.1, "r²SCAN-D4": 62.6, "ωB97M(2)": 67.5, "CCSD(T)": 66.1}, "agreement": "The 5 values agree on its sign. They span 10 kJ/mol, or 15% of ωB97M-V's.", "its_parts_kJ_per_mol": {"ωB97M-V electronic energy": 79.3, "spin–orbit shift": 0.0, "PBE0-D3(BJ) zero-point energy": -18.4, "heating to 298 K": 2.8}, "PBE0-D3(BJ)_entropy_at_298_K_J_per_mol_K": 199, "ωB97M-V_Gibbs_energy_at_1_bar_kJ_per_mol": {"298 K": 4, "500 K": -37, "700 K": -79}, "D3(BJ)_dispersion's_part_of_PBE0's_value_kJ_per_mol": 25.4}, "barrier": {"path": "One step, in the reactant's spin, in which a hydrogen moves from the alkyl group's second carbon to the ligand's donor atom, whose bond to that group breaks. No other mechanism was searched, and one may be faster.", "search": "It's the lowest found in 48 tries with the learned potential OrbMol-v2, refined in ωB97M-V. Only the potential's own saddle, which lies close by, was followed downhill to both sides.", "check_against_measurements": "This kind of step is unchecked, as the check had no such case. A check on 9 measured activation energies (of β-hydride elimination from alkyls of B, Al and Ga, and of the decay of SiH4, Si2H6 and GeH4) missed its marks, as only 5 gave a saddle in PBE0. With ωB97M-V added for such saddles, 9 of the same cases give one, and ωB97M-V is off by a mean of 10 kJ/mol (6.3%), and most on Si2H6, whose saddle lies under its products. Its changes between like molecules are 83% off, and too few are clear for a verdict.", "notes": ["PBE0-D3(BJ) gave no saddle here that could be followed down to both sides, so for this barrier the structures and vibrations of the saddle and the reactants are ωB97M-V's."], "from_the_separate_reactants_to_the_saddle_without_tunnelling": {"enthalpy_at_298_K_kJ_per_mol": {"ωB97M-V": 226.0, "PBE0-D3(BJ)": 215.7, "r²SCAN-D4": 199.5, "ωB97M(2)": 234.5, "CCSD(T)": 238.2}, "agreement": "The 5 values agree on its sign. They span 39 kJ/mol, or 17% of ωB97M-V's.", "its_parts_kJ_per_mol": {"ωB97M-V electronic energy": 243.6, "spin–orbit shift": 0.0, "ωB97M-V zero-point energy": -19.5, "heating to 298 K": 2.0}, "ωB97M-V_entropy_at_298_K_J_per_mol_K": 20, "ωB97M-V_Gibbs_energy_at_1_bar_kJ_per_mol": {"298 K": 220, "500 K": 217, "700 K": 214}, "D3(BJ)_dispersion's_part_of_PBE0's_value_kJ_per_mol": -1.3}, "saddle_in_ωB97M-V_with_PBE0's_charges_and_orders": {"imaginary_wavenumber_cm⁻¹": 800, "breaking": [{"bond": "C–H", "length_Å": 1.183, "order": 0.63}, {"bond": "S–C", "length_Å": 2.98, "order": 0.2}], "forming": [{"bond": "S–H", "length_Å": 2.086, "order": 0.18}], "moving_hydrogen's_intrinsic_charge_e": 0.26, "centre's_intrinsic_charge_e": 1.27, "atoms_Å": "Zr 0.000 0.000 0.000; C -2.194 -2.256 -0.303; N -0.917 -1.827 0.227; C -0.245 -2.900 0.932; H -2.893 -2.541 0.497; H -2.646 -1.457 -0.893; H -2.086 -3.129 -0.960; H 0.726 -2.569 1.313; H -0.063 -3.766 0.283; H -0.831 -3.252 1.793; C 2.950 -0.594 0.702; N 2.027 -0.169 -0.330; C 2.713 0.118 -1.575; H 3.460 -1.531 0.439; H 2.428 -0.754 1.649; H 3.729 0.160 0.883; H 2.007 0.458 -2.333; H 3.230 -0.769 -1.966; H 3.469 0.905 -1.446; C -0.668 0.233 3.129; N -0.152 0.818 1.913; C 0.562 2.049 2.183; H -1.178 -0.708 2.915; H -1.385 0.899 3.636; H 0.128 0.025 3.858; H -0.076 2.803 2.670; H 0.941 2.493 1.258; H 1.423 1.889 2.847; C -4.226 2.522 -1.040; C -3.392 2.274 0.151; C -3.599 1.049 0.945; C -2.463 3.249 0.583; S -1.140 1.363 -1.575; H -4.490 1.603 -1.552; H -5.146 2.995 -0.669; H -3.742 3.214 -1.724; H -3.910 0.207 0.334; H -4.411 1.286 1.647; H -2.714 0.809 1.530; H -1.636 2.756 -0.104; H -2.106 3.164 1.603; H -2.600 4.254 0.198"}}, "rates": {"method": "Transition-state theory for this one path, with no tunnelling or recrossing. It's capped where the step or its reverse would outrun the collisions of hard spheres 5 Å across. It's the forward rate alone, in the high-pressure limit, so a small molecule at a reactor's pressure can be far slower, and a surface far faster. The rates aren't checked against measurements, and an error of 10 kJ/mol changes one 8-fold at 300 °C. The methods share their entropies, whose error can be tenfold too, and isn't in the spread.", "200 °C": {"log10_of_the_rate_per_s": {"ωB97M-V": -11.0, "PBE0-D3(BJ)": -9.9, "r²SCAN-D4": -8.1, "ωB97M(2)": -11.9, "CCSD(T)": -12.3}, "spread_across_methods_in_powers_of_ten": 4.3, "in_ωB97M-V": {"set_by": "the saddle", "ΔH_kJ_per_mol": 226, "log10_of_the_prefactor_of_exp(−ΔH/RT)_per_s": 14.0}}, "300 °C": {"log10_of_the_rate_per_s": {"ωB97M-V": -6.6, "PBE0-D3(BJ)": -5.6, "r²SCAN-D4": -4.2, "ωB97M(2)": -7.4, "CCSD(T)": -7.7}, "spread_across_methods_in_powers_of_ten": 3.5, "in_ωB97M-V": {"set_by": "the saddle", "ΔH_kJ_per_mol": 226, "log10_of_the_prefactor_of_exp(−ΔH/RT)_per_s": 14.0}}, "400 °C": {"log10_of_the_rate_per_s": {"ωB97M-V": -3.5, "PBE0-D3(BJ)": -2.7, "r²SCAN-D4": -1.4, "ωB97M(2)": -4.1, "CCSD(T)": -4.4}, "spread_across_methods_in_powers_of_ten": 3.0, "in_ωB97M-V": {"set_by": "the saddle", "ΔH_kJ_per_mol": 226, "log10_of_the_prefactor_of_exp(−ΔH/RT)_per_s": 14.1}}}, "species": [{"species": "Zr(NMe2)3(StBu)", "name": "(tert-butanethiolato)tris(dimethylamido)zirconium", "formula": "C10H27N3SZr", "spin": "singlet", "starts_relaxed": {"by the learned potential": 40, "by DFT, until clearly higher": 2}, "in_PBE0-D3(BJ)": {"bonds_to_the_centre": [{"ligand": "NMe2", "count": 2, "distances_Å": {"Zr–N": 2.032}, "bond_order": 1.0, "relaxed_force_constant_N_per_m": 294, "ligand's_intrinsic_charge_e": -0.3}, {"ligand": "NMe2", "count": 1, "distances_Å": {"Zr–N": 2.019}, "bond_order": 1.06, "relaxed_force_constant_N_per_m": 304, "ligand's_intrinsic_charge_e": -0.25}, {"ligand": "StBu", "count": 1, "distances_Å": {"Zr–S": 2.495}, "bond_order": 0.86, "relaxed_force_constant_N_per_m": 150, "ligand's_intrinsic_charge_e": -0.42}], "angles_degrees": {"N–Zr–N": [110, 112], "N–Zr–S": [100, 110, 115]}, "centre's_charge_e": {"intrinsic": 1.28, "Bader": 2.31}, "dipole_moment_D": 2.44, "highest_filled_level_eV": -5.95, "orbital_gap_eV": 5.47, "zero_point_energy_kJ_per_mol": 964.9, "entropy_at_298_K_J_per_mol_K": 672, "strongest_harmonic_infrared_bands_[cm⁻¹,km/mol]": [[981, 347], [1290, 139], [2970, 373], [2977, 261], [3009, 167]], "atoms_Å": "Zr 0.000 0.000 0.000; C 1.763 1.433 -2.208; N 1.520 0.340 -1.305; C 2.610 -0.608 -1.276; H 2.662 2.002 -1.927; H 0.917 2.123 -2.218; H 1.913 1.080 -3.237; H 2.415 -1.407 -0.553; H 2.768 -1.077 -2.258; H 3.555 -0.132 -0.978; C -0.789 2.899 0.038; N -1.316 1.559 -0.040; C -2.754 1.548 -0.116; H 0.305 2.892 0.107; H -1.163 3.440 0.919; H -1.053 3.492 -0.849; H -3.116 2.103 -0.992; H -3.212 2.007 0.772; H -3.131 0.526 -0.196; C -2.006 -2.079 0.450; N -0.906 -1.753 -0.426; C -0.614 -2.788 -1.381; H -2.950 -2.198 -0.100; H -1.818 -3.007 1.006; H -2.156 -1.292 1.200; H 0.234 -2.503 -2.005; H -0.369 -3.737 -0.884; H -1.469 -2.978 -2.044; C 2.458 0.462 4.247; C 1.686 0.955 3.030; C 0.599 1.926 3.468; C 2.645 1.623 2.056; S 0.911 -0.537 2.260; H 3.237 -0.244 3.955; H 1.793 -0.038 4.952; H 2.930 1.307 4.757; H 1.045 2.795 3.962; H -0.087 1.446 4.166; H 0.016 2.277 2.616; H 2.128 1.996 1.169; H 3.139 2.474 2.536; H 3.410 0.921 1.723"}}, {"species": "Zr(NMe2)3(SH)", "name": "tris(dimethylamido)(sulfanyl)zirconium", "formula": "C6H19N3SZr", "spin": "singlet", "starts_relaxed": {"by the learned potential": 36, "by DFT, until clearly higher": 2}, "in_PBE0-D3(BJ)": {"bonds_to_the_centre": [{"ligand": "NMe2", "count": 3, "distances_Å": {"Zr–N": 2.028}, "bond_order": 1.01, "relaxed_force_constant_N_per_m": 297, "ligand's_intrinsic_charge_e": -0.29}, {"ligand": "SH", "count": 1, "distances_Å": {"Zr–S": 2.513}, "bond_order": 0.84, "relaxed_force_constant_N_per_m": 151, "ligand's_intrinsic_charge_e": -0.46}], "angles_degrees": {"N–Zr–N": [109, 110, 112], "N–Zr–S": [105, 110, 111]}, "centre's_charge_e": {"intrinsic": 1.29, "Bader": 2.32}, "dipole_moment_D": 3.22, "highest_filled_level_eV": -6.22, "orbital_gap_eV": 5.81, "zero_point_energy_kJ_per_mol": 663.2, "entropy_at_298_K_J_per_mol_K": 581, "strongest_harmonic_infrared_bands_[cm⁻¹,km/mol]": [[978, 352], [1293, 153], [2970, 174], [2977, 411], [3016, 210]], "atoms_Å": "Zr 0.000 0.000 0.000; C -2.471 -1.085 -1.165; N -1.038 -1.268 -1.194; C -0.621 -2.267 -2.139; H -2.865 -0.789 -2.147; H -2.993 -2.001 -0.854; H -2.751 -0.292 -0.461; H -1.049 -3.251 -1.902; H 0.466 -2.370 -2.135; H -0.935 -2.017 -3.163; C 0.218 0.550 2.844; N -0.540 -0.270 1.927; C -1.545 -1.067 2.577; H 0.774 -0.055 3.573; H 0.949 1.167 2.305; H -0.427 1.242 3.401; H -2.093 -1.662 1.844; H -2.269 -0.443 3.119; H -1.102 -1.760 3.305; C 2.398 -0.071 -1.643; N 1.984 -0.306 -0.281; C 3.082 -0.598 0.599; H 1.534 0.154 -2.284; H 2.894 -0.949 -2.080; H 3.086 0.782 -1.726; H 2.723 -0.763 1.617; H 3.621 -1.503 0.286; H 3.812 0.223 0.627; S -0.627 2.379 -0.512; H -0.014 2.386 -1.709"}}, {"species": "Me2C=CH2", "name": "isobutene", "formula": "C4H8", "smiles": "C=C(C)C", "spin": "singlet"}], "run_times": ["search over shapes, conformers and spins, with the learned potential OrbMol-v2, 3 runs (12 to 42 atoms): 18 to 437 s each on 4 vCPUs (AMD EPYC, Intel Xeon).", "PBE0-D3(BJ) relaxations and vibrations, in the DFT code, 2 runs (30 to 42 atoms): 620 to 914 s each on 16 vCPUs (AMD EPYC).", "single points in four functionals, with PBE0's charges and bond orders, in the DFT code, 4 runs (30 to 42 atoms): 222 to 629 s each on 16 vCPUs (AMD EPYC).", "PBE0-D3(BJ) relaxations and vibrations, in the DFT code (12 atoms): 16 s on 4 vCPUs (AMD EPYC).", "single points in four functionals, with PBE0's charges and bond orders, in the DFT code (12 atoms): 53 s on 4 vCPUs (AMD EPYC).", "PBE0 single points without and with spin–orbit coupling, in the DFT code, 3 runs (42 atoms): 43 to 101 s each on 16 vCPUs (AMD EPYC).", "CCSD(T) in a triple-zeta basis, and MP2 in a quadruple-zeta one, in the DFT code, 4 runs (30 to 42 atoms): 55 to 186 s each on one H200.", "PBE0 single points without and with spin–orbit coupling, in the DFT code (30 atoms): 72 s on 8 vCPUs (AMD EPYC).", "PBE0 single points without and with spin–orbit coupling, in the DFT code (12 atoms): 4 s on 4 vCPUs (AMD EPYC).", "CCSD(T) in a triple-zeta basis, and MP2 in a quadruple-zeta one, in the DFT code (12 atoms): 16 s on 8 vCPUs (AMD EPYC).", "search for the saddle point, with the learned potential OrbMol-v2 (42 atoms): 2,677 s on 4 vCPUs (AMD EPYC).", "PBE0-D3(BJ) saddle search and vibrations, in the DFT code (42 atoms): 3,100 s on 16 vCPUs (AMD EPYC).", "ωB97M-V saddle search, relaxations and vibrations, in the DFT code (42 atoms): 1,003 s on 32 vCPUs (AMD EPYC)."]}